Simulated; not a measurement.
{"formula": "LiSn2As2", "space_group": "R-3m", "property": "relaxed structure and ground state", "method": {"name": "r²SCAN+rVV10", "program": "dft", "spin_orbit_shift_from": {"band gap": "r²SCAN+rVV10+SOC", "formation energy": "r²SCAN+rVV10+SOC"}, "in_general": "The crystal is relaxed with density functional theory in a plane-wave PAW code, using r²SCAN+rVV10, with spin. That is r²SCAN, a meta-GGA functional, with the nonlocal rVV10 term for dispersion forces. DFT starts from a learned potential's guess (PET-MAD or PET-OMat) where that lies near the starting structure, and from the starting structure too where the guess goes far. A few collinear magnetic orders are tried wherever a moment survives, and the relaxation keeps the starting symmetry unless such an order lowers it. All this is at 0 K, for perfectly ordered crystals, without zero-point energy, spin–orbit coupling or a Hubbard U.", "caveats": ["The real crystal has Sn in place of some of this Li. This is the ideal LiSn₂As₂."]}, "values": {"volume_Å3_per_atom": 23.27, "density_g_per_cm3": 5.63, "formation_energy_eV_per_atom": -0.306, "cohesive_energy_eV_per_atom": 3.24, "band_gap_eV": 0.0, "formation_energy_with_spin_orbit_eV_per_atom": -0.303, "band_gap_with_spin_orbit_eV": 0.0, "magnetic_order": "none"}, "structure": {"cell": {"a": 3.986, "c": 25.369}, "sites": [["Li", "3a", 0, 0, 0], ["Sn", "6c", 0, 0, 0.2142], ["As", "6c", 0, 0, 0.3978]], "relaxed_in": "r²SCAN+rVV10", "starting_structure": "a calculated one, made by putting other elements into a structure from the Materials Project or the Crystallography Open Database and relaxing it with the learned potential PET-OMat", "before_relaxation": {"space_group": "R-3m", "cell": {"a": 4.015, "c": 26.041}, "sites": [["Li", "3a", 0, 0, 0], ["Sn", "6c", 0, 0, 0.2144], ["As", "6c", 0, 0, 0.3977]]}}, "notes_on_the_results": {"notes": ["Relaxed LiSn₂As₂: space group R-3m, 5 atoms in the primitive cell, 23.27 Å³ per atom, 5.63 g/cm³", "Neighbours: Li has 6 As at 2.82 Å [LiAs₆ octahedron]. Sn has 3 As at 2.69 Å and 3 Sn at 3.34 Å. As has 3 Sn at 2.69 Å and 3 Li at 2.82 Å. The shortest Li–Sn distance is 3.80 Å and Li–Li 3.99 Å.", "The strongest bonds, judged by their lengths, form layers, and the shortest contact between those is Sn–Sn at 3.34 Å.", "Formation energy: −0.306 eV per atom, from bcc Li (space group Im-3m), grey Sn (space group Fd-3m) and grey As (space group R-3m).", "Magnetism: no moments survive from a start with parallel spins.", "Band gap (r²SCAN+rVV10): none, so it is a metal. The density of states at the Fermi level, averaged over about 0.1 eV, is 0.31 per eV per atom.", "In r²SCAN+rVV10 it is a metal with spin–orbit coupling and without it. The coupling hardly changes the density of states at the Fermi level.", "In r²SCAN+rVV10 the coupling raises the formation energy by 0.003 eV per atom, to −0.303."]}, "run_times": {"this_calculation": ["The learned potential PET-MAD, first guess at the structure, which DFT may not use (5 atoms): 10 s on 4 vCPUs (Intel Xeon).", "r²SCAN+rVV10 single point, 3 runs (5 atoms): from 6 s (100 k-points, spin-polarised) to 7 s (338 k-points, spin-polarised, light settings) on 4 vCPUs (AMD EPYC), summing to 19 s.", "r²SCAN+rVV10 relaxation (5 atoms, 392 k-points, 8 steps): 16 s on 4 vCPUs (Intel Xeon).", "r²SCAN+rVV10 relaxation (5 atoms, 800 k-points, 7 steps): 7 s on 16 vCPUs (AMD EPYC).", "r²SCAN+rVV10 single point with band energies (5 atoms, 400 k-points, bands at 276 k-points): 5 s on 16 vCPUs (AMD EPYC).", "r²SCAN+rVV10 single point with density of states (5 atoms, 200 k-points, 1,600-point k-mesh for the density of states): 9 s on 4 vCPUs (AMD EPYC).", "r²SCAN+rVV10+SOC single point with density of states (5 atoms, 200 k-points, 1,600-point k-mesh for the density of states): 8 s on 16 vCPUs (AMD EPYC).", "Together these used 8.9 vCPU-minutes."]}}